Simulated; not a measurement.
{"material": "amorphous Hf₀.₉Si₀.₁O₂ on monolayer MoSe₂", "family": "amorphous insulators on monolayer channels", "design": {"channel": "MoSe2", "host": "Hf", "guest": "Si", "share": 0.1, "nitrogen": 0}, "what": "one cell of amorphous Hf₀.₉Si₀.₁O₂", "formula": "Hf30O66Si3", "method": "Quenched from the melt with the learned potential PET-MAD, which also gave the vibrations, and relaxed with its cell in r²SCAN (our DFT code). The gap with vibrations is from one snapshot, so its difference from the gap at rest is noisy. A gap is at Γ. It passes over one filled level for every 20 anions, and up to as many empty ones that are spread over fewer than ten atoms. The optical permittivity is from r²SCAN in VASP.", "check_against_measurements": {"summary": "This method failed its check, against 20 barriers for holes by photoemission on MoS₂ and WS₂ of one or more layers. A change of insulator was 1.31 eV off (root mean square), where 0.5 was allowed and predicting no change gives 1.28. The values were 1.0 eV off, and the worst, one each of TiO₂ and ZnO, 2.5 eV. Three changes of channel on silica were 0.95 eV off, against 0.57. Six conduction edges by internal photoemission were from 0.4 eV too low to 1.4 eV too high. These figures are from before hydrogen was tethered to the anions in the melt. The channel's gap, which the barrier for electrons subtracts, is unchecked, as are the density, the permittivity and the bonds.", "properties": {}}, "caveats": ["By our own rule, a cell is partly crystallised if its cations' strongest Bragg peak is over half a perfect crystal's. Glassy ones have 0.15 to 0.4 of it, and some lie between.", "The hybrid's gaps of these glasses can miss those of real films by about 2 eV either way. Silica's is 9.9 eV against a measured 8.9 (Afanas'ev and Stesmans, 2000)."], "quench_ps": 13.8, "partly_crystallised": false, "density_g_cm3": 8.449, "optical_permittivity_zz": 3.996, "gap_ev": {"r2scan": 4.691, "hse06": 5.808, "dielectric_dependent_pbe0": 6.571, "dielectric_dependent_pbe0_with_vibrations": 6.356}, "cations": {"Hf": {"anions_around": 6.5, "median_bond_angstrom": 2.111}, "Si": {"anions_around": 4.0, "median_bond_angstrom": 1.632}}, "largest_force_left_ev_angstrom": 0.061, "structure_from_learned_potential": {"lattice_angstrom": [[10.867, 0.0, 0.0], [0.0, 10.867, 0.0], [0.0, 0.0, 10.867]], "sites_fractional": [["O", 0.6539, 0.422, 0.6425], ["O", 0.8024, 0.8141, 0.2938], ["O", 0.7592, 0.7413, 0.0734], ["Hf", 0.0237, 0.7367, 0.7171], ["Hf", 0.8497, 0.8988, 0.1414], ["O", 0.1709, 0.0526, 0.2724], ["Hf", 0.7394, 0.0209, 0.6612], ["Hf", 0.8235, 0.1907, 0.2907], ["O", 0.453, 0.7129, 0.9001], ["O", 0.3301, 0.9355, 0.5186], ["Hf", 0.1277, 0.8153, 0.9863], ["O", 0.1378, 0.0702, 0.5017], ["O", 0.2368, 0.3962, 0.8966], ["Hf", 0.3438, 0.0274, 0.9827], ["O", 0.4429, 0.3287, 0.808], ["O", 0.1312, 0.0134, 0.0012], ["O", 0.7347, 0.9543, 0.0008], ["Si", 0.3402, 0.7579, 0.8216], ["O", 0.5065, 0.951, 0.0782], ["O", 0.9203, 0.0652, 0.1456], ["Hf", 0.3542, 0.4371, 0.3654], ["Hf", 0.3298, 0.1091, 0.4207], ["O", 0.275, 0.1146, 0.821], ["O", 0.424, 0.998, 0.2995], ["O", 0.156, 0.6886, 0.5828], ["O", 0.4132, 0.3922, 0.1854], ["O", 0.0449, 0.8912, 0.8262], ["O", 0.5558, 0.5399, 0.3073], ["Hf", 0.6734, 0.6793, 0.2492], ["O", 0.7348, 0.6371, 0.4292], ["Hf", 0.5989, 0.9739, 0.4035], ["O", 0.1517, 0.6328, 0.083], ["Hf", 0.6083, 0.4044, 0.1887], ["O", 0.7586, 0.9254, 0.5005], ["Hf", 0.6307, 0.3319, 0.8154], ["Hf", 0.284, 0.2912, 0.7115], ["Hf", 0.4032, 0.9902, 0.6917], ["O", 0.6031, 0.6861, 0.6404], ["O", 0.2839, 0.8941, 0.8533], ["Hf", 0.3076, 0.7513, 0.5084], ["O", 0.5596, 0.9788, 0.5951], ["O", 0.5248, 0.1472, 0.4289], ["Hf", 0.6293, 0.2706, 0.5197], ["Hf", 0.824, 0.589, 0.9787], ["Hf", 0.5891, 0.5566, 0.5136], ["Hf", 0.9852, 0.1822, 0.5564], ["O", 0.9565, 0.09, 0.3807], ["O", 0.0109, 0.8114, 0.1307], ["O", 0.7925, 0.1735, 0.5013], ["O", 0.7777, 0.4266, 0.8916], ["O", 0.2484, 0.4159, 0.5802], ["O", 0.5015, 0.9689, 0.852], ["O", 0.9735, 0.6816, 0.9061], ["O", 0.8467, 0.6808, 0.6575], ["O", 0.9897, 0.6305, 0.4004], ["O", 0.6985, 0.6643, 0.8609], ["Hf", 0.597, 0.8166, 0.9613], ["Hf", 0.1105, 0.5288, 0.9108], ["O", 0.9769, 0.8569, 0.5925], ["O", 0.3623, 0.1599, 0.606], ["Hf", 0.8655, 0.3009, 0.0076], ["O", 0.9142, 0.0883, 0.7083], ["O", 0.0077, 0.2034, 0.9479], ["O", 0.7284, 0.1956, 0.9145], ["O", 0.2816, 0.2732, 0.3657], ["O", 0.4915, 0.3881, 0.4794], ["O", 0.7223, 0.8678, 0.7637], ["O", 0.2743, 0.7627, 0.3171], ["O", 0.9692, 0.4608, 0.0072], ["O", 0.283, 0.8662, 0.0836], ["O", 0.7239, 0.2528, 0.1333], ["O", 0.7003, 0.3267, 0.346], ["O", 0.6431, 0.1848, 0.6915], ["O", 0.0545, 0.5324, 0.726], ["O", 0.7439, 0.5234, 0.1451], ["O", 0.6994, 0.0461, 0.2484], ["O", 0.5624, 0.3955, 0.0018], ["Hf", 0.3837, 0.3316, 0.0036], ["Hf", 0.0743, 0.081, 0.8251], ["O", 0.0453, 0.8588, 0.3646], ["O", 0.2623, 0.1972, 0.0697], ["O", 0.1933, 0.5347, 0.3589], ["O", 0.3788, 0.7845, 0.6813], ["Hf", 0.0918, 0.1518, 0.1286], ["O", 0.5514, 0.8035, 0.3476], ["Hf", 0.1119, 0.6874, 0.2662], ["Hf", 0.6389, 0.0994, 0.0534], ["Si", 0.0784, 0.0021, 0.3795], ["Hf", 0.8771, 0.7713, 0.465], ["O", 0.5364, 0.7244, 0.1228], ["O", 0.9597, 0.2821, 0.1854], ["O", 0.4113, 0.6065, 0.4843], ["O", 0.9905, 0.3546, 0.5059], ["Hf", 0.4149, 0.838, 0.2106], ["O", 0.2093, 0.6849, 0.8459], ["O", 0.4768, 0.1692, 0.002], ["Si", 0.7178, 0.7225, 0.7231], ["Hf", 0.0937, 0.5027, 0.5329], ["O", 0.107, 0.2224, 0.7]]}, "structure_after_r2scan": {"lattice_angstrom": [[10.852, -0.023, 0.064], [-0.023, 11.027, 0.046], [0.064, 0.046, 10.667]], "sites_fractional": [["O", 0.6519, 0.4174, 0.6425], ["O", 0.7946, 0.8177, 0.295], ["O", 0.7649, 0.7431, 0.0701], ["Hf", 0.0271, 0.7394, 0.7158], ["Hf", 0.8511, 0.8995, 0.1411], ["O", 0.1713, 0.0497, 0.2758], ["Hf", 0.7351, 0.0187, 0.6672], ["Hf", 0.8228, 0.1899, 0.294], ["O", 0.4567, 0.7228, 0.9001], ["O", 0.3326, 0.9378, 0.5144], ["Hf", 0.1294, 0.818, 0.986], ["O", 0.1352, 0.0667, 0.5088], ["O", 0.2373, 0.3987, 0.899], ["Hf", 0.347, 0.0297, 0.9827], ["O", 0.4421, 0.3254, 0.8067], ["O", 0.1325, 0.0138, 0.002], ["O", 0.7389, 0.958, 0.9984], ["Si", 0.3438, 0.7632, 0.8195], ["O", 0.5106, 0.9493, 0.0743], ["O", 0.9207, 0.0648, 0.1461], ["Hf", 0.3459, 0.4324, 0.3721], ["Hf", 0.3283, 0.1074, 0.4139], ["O", 0.2756, 0.1152, 0.8189], ["O", 0.4246, 0.9983, 0.2918], ["O", 0.1608, 0.6929, 0.5786], ["O", 0.413, 0.3905, 0.1881], ["O", 0.048, 0.8915, 0.8259], ["O", 0.5563, 0.5401, 0.3073], ["Hf", 0.6726, 0.6788, 0.2472], ["O", 0.7331, 0.6371, 0.4289], ["Hf", 0.5956, 0.9714, 0.4042], ["O", 0.152, 0.6355, 0.0837], ["Hf", 0.608, 0.4038, 0.1917], ["O", 0.757, 0.9256, 0.5049], ["Hf", 0.6321, 0.3305, 0.8176], ["Hf", 0.2838, 0.2917, 0.7084], ["Hf", 0.3984, 0.9953, 0.6904], ["O", 0.6012, 0.679, 0.6395], ["O", 0.2871, 0.8983, 0.8478], ["Hf", 0.3159, 0.7514, 0.5069], ["O", 0.5596, 0.9829, 0.5953], ["O", 0.5242, 0.1446, 0.4226], ["Hf", 0.6237, 0.2659, 0.5204], ["Hf", 0.8253, 0.5872, 0.9773], ["Hf", 0.5875, 0.5505, 0.5123], ["Hf", 0.9835, 0.1835, 0.558], ["O", 0.9566, 0.0892, 0.3834], ["O", 0.0114, 0.8129, 0.1314], ["O", 0.7905, 0.1732, 0.5017], ["O", 0.781, 0.425, 0.8896], ["O", 0.2457, 0.4142, 0.5724], ["O", 0.504, 0.9786, 0.8477], ["O", 0.9759, 0.6813, 0.9058], ["O", 0.8463, 0.6827, 0.6575], ["O", 0.9867, 0.632, 0.4047], ["O", 0.6967, 0.6558, 0.8618], ["Hf", 0.6034, 0.8213, 0.9561], ["Hf", 0.1145, 0.5324, 0.9137], ["O", 0.9747, 0.8572, 0.5933], ["O", 0.3616, 0.1633, 0.6009], ["Hf", 0.8689, 0.3015, 0.0076], ["O", 0.9126, 0.0857, 0.7106], ["O", 0.0105, 0.2034, 0.9482], ["O", 0.7335, 0.1963, 0.9153], ["O", 0.2748, 0.2699, 0.3627], ["O", 0.4883, 0.3835, 0.4792], ["O", 0.7119, 0.8593, 0.7677], ["O", 0.2737, 0.7623, 0.3157], ["O", 0.9711, 0.4615, 0.0074], ["O", 0.2853, 0.8673, 0.0805], ["O", 0.7245, 0.2536, 0.1358], ["O", 0.7011, 0.3286, 0.3498], ["O", 0.6418, 0.1827, 0.6946], ["O", 0.0573, 0.5362, 0.725], ["O", 0.742, 0.5248, 0.1444], ["O", 0.7, 0.046, 0.249], ["O", 0.5637, 0.3933, 0.001], ["Hf", 0.3842, 0.3297, 0.005], ["Hf", 0.0744, 0.0806, 0.8247], ["O", 0.04, 0.8598, 0.364], ["O", 0.2639, 0.1945, 0.0695], ["O", 0.1895, 0.5345, 0.3555], ["O", 0.3865, 0.7889, 0.6779], ["Hf", 0.0919, 0.1504, 0.1304], ["O", 0.5439, 0.8021, 0.3535], ["Hf", 0.1116, 0.6881, 0.2682], ["Hf", 0.6415, 0.0996, 0.0555], ["Si", 0.0762, 0.9997, 0.3853], ["Hf", 0.8722, 0.7724, 0.4663], ["O", 0.5396, 0.7269, 0.1223], ["O", 0.9612, 0.2797, 0.1879], ["O", 0.4089, 0.6006, 0.4879], ["O", 0.9897, 0.3549, 0.5076], ["Hf", 0.4162, 0.8376, 0.2085], ["O", 0.2136, 0.6895, 0.8453], ["O", 0.48, 0.1698, 0.0064], ["Si", 0.7144, 0.7161, 0.723], ["Hf", 0.0883, 0.5043, 0.5319], ["O", 0.1068, 0.2232, 0.7004]]}, "run_times": ["r²SCAN and HSE06 on the channel in our DFT code, 2 runs (3 to 12 atoms): 10 to 58 s each on 16 vCPUs (AMD EPYC).", "melt, quench and vibrations of the glass with PET-MAD, 6 runs (99 atoms): 1,576 to 2,757 s each on 4 vCPUs (AMD EPYC).", "r²SCAN relaxation of the glass in our DFT code, 6 runs (99 atoms): 158 to 299 s each on 16 vCPUs (AMD EPYC, Intel Xeon).", "levels of the glass in our DFT code, once with HSE06 and twice with dielectric-dependent PBE0, 6 runs (99 atoms): 419 to 753 s each on 16 vCPUs (AMD EPYC, Intel Xeon).", "melt and quench of the film with PET-MAD, 16 runs (132 atoms): 830 to 1,833 s each on 4 vCPUs (AMD EPYC, Intel Xeon).", "relaxation of the sheet on the film with PET-MAD and D3, 16 runs (168 atoms): 547 to 897 s each on 4 vCPUs (AMD EPYC).", "r²SCAN+rVV10 relaxation of the stack in our DFT code, 16 runs (168 atoms): 97 to 411 s each on 16 vCPUs (AMD EPYC, Intel Xeon)."]}